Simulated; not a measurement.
{"formula": "K2AgNpO6", "space_group": "I4/mmm", "property": "effective masses", "method": {"name": "r²SCAN without spin–orbit coupling or phonons, as the bare bands' conductivity masses, averaged over each edge's carriers at 300 K", "program": "The DFT code and BoltzTraP2 26.3.1", "known_error": "We have no test on f bands, whose masses depend strongly on the functional."}, "notes": ["A carrier's mass is the harmonic mean over directions.", "The distance to the next band is the least at one k-point, among the states within 0.1 eV of the edge.", "Values are capped at 50 mₑ. A heavier mass is only rough, and the interpolation's noise can make it far too light.", "In reality an actinide's 5f bands are much changed by spin–orbit coupling and by correlation, which are left out, so the figures for any edge that is made of them are only a rough guide.", "Coordinates of k are in the reciprocal axes of the conventional cell.", "The remaining notes are on the crystal's structure and ground state.", "Where empty 5f levels set the gap, that in r²SCAN can be far narrower than a hybrid functional's, and we haven't tested it against measurement."], "caution": "Some of these results are doubtful; see the notes after them.", "structure": {"cell": {"a": 5.736, "c": 9.188}, "sites": [["K", "4d", 0, 0.5, 0.25], ["Ag", "2a", 0, 0, 0], ["Np", "2b", 0, 0, 0.5], ["O", "4e", 0, 0, 0.297], ["O", "8h", 0.2454, 0.2454, 0]], "relaxed_in": "r²SCAN", "starting_structure": "a calculated one from the Alexandria database"}, "values": {"electron_mass_mₑ": 2.1, "electron_masses_by_direction_mₑ": {"in the ab plane": 1.4, "along c": "over 50"}, "electron_density_of_states_mass_mₑ": 5.0, "effective_density_of_conduction_states_at_300_K_per_cm3": 2.8e+20, "conduction_bottom_at": "zone-boundary point k = (0, 0, 1)", "distance_to_the_next_conduction_band_eV": 0.08, "hole_mass_mₑ": 1.9, "hole_masses_by_direction_mₑ": {"in the ab plane": 2.0, "along c": 1.7}, "hole_density_of_states_mass_mₑ": 4.8, "effective_density_of_valence_states_at_300_K_per_cm3": 2.6e+20, "valence_top_at": "zone-boundary point k = (0.5, 0, 0.5)", "distance_to_the_next_valence_band_eV": 0.51}, "ground_state": {"method": "r²SCAN", "program": "dft", "energy_above_hull_meV_per_atom": 58, "magnetic_order": "none"}, "notes_on_the_results": {"notes": ["Electrons, whose edge lies at the zone-boundary point k = (0, 0, 1): 1.39 mₑ in the ab plane and 6900 along c, with a harmonic mean of 2.09. Their density-of-states mass, with all bands and valleys, is 5.01 mₑ. At the edge's own wavevector, the next band lies 0.19 eV higher. Among the states within 0.1 eV of the edge, that vertical distance falls to about 0.08 eV.", "HSE06 puts the conduction bottom at Γ, so the electrons' masses may differ from these.", "HSE06 puts the valence top at Γ, so the holes' masses may differ from these.", "The gap of these bands, 0.85 eV, is well under HSE06's with spin–orbit coupling, 1.96, so their edges may be other states than the real ones, or have other shapes."]}, "run_times": {"this_property": ["r²SCAN single point with band energies (10 atoms, 144 k-points, bands at 40 k-points): 8 s on 4 vCPUs (Intel Xeon).", "r²SCAN single point with band energies, 4 runs (10 atoms, 144 k-points): from 7 s (bands at 240 k-points) to 13 s (bands at 320 k-points) on 16 vCPUs, summing to 40 s.", "BoltzTraP2, band interpolation and Boltzmann transport (10 atoms, 6 bands, 489 irreducible k-points): 6 s on 4 vCPUs (AMD EPYC).", "Together these used 12 vCPU-minutes."]}}